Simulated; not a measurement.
{"material": "amorphous Lu₁O₁.₀₉N₀.₂₇ on 4H-SiC", "family": "amorphous insulators on GaN and silicon carbide", "design": {"channel": "4H-SiC", "host": "Lu", "guest": null, "share": 0.2, "nitrogen": 0.2}, "what": "one periodic stack of amorphous Lu₁O₁.₀₉N₀.₂₇ and 4H-SiC(0001), with two interfaces", "formula": "Lu41C120H24N13O54Si120", "method": "Quenched from the melt with the learned potential PET-MAD, and partly relaxed in r²SCAN with the channel's inner planes held. The barriers use this stack's line-up, HSE06 edges for the channel, and dielectric-dependent PBE0 edges for the vibrating glass. The channel is two mirrored halves, whose backs are capped with hydrogen and face each other across a gap.", "check_against_measurements": {"summary": "Barriers for holes were compared with 18 photoemission values from three groups, mostly of simple oxides on GaN. A change of insulator within one group's values was 0.63 eV off, against 1.03 eV for predicting no change, but among the metal oxides alone it was hardly better than predicting no change. Barriers for electrons failed the same check (1.6 eV off, no better than no change), and oxynitrides, the interface's own dipole and the other properties are unchecked.", "properties": {"barrier for holes": {"bar": "missed, with an error in a change of 0.63 eV, where 0.5 was allowed and predicting no change gives 1.03", "least_change_taken_as_resolved": "0.65 eV"}}, "failed": {"barrier for electrons": "an error in a change of 1.63 eV, against a bar of 0.50 and 1.60 for predicting no change"}}, "known_limit": "Against 12 measured cases on GaN and SiC, ten of this method's conduction edges were within about 0.8 eV, as often high as low. MgO's was about 3 eV too low, and that of an oxide of Al and Ti 1.5 eV too high. So a change in the barrier for electrons between insulators was no better than predicting none.", "caveats": ["By our own rule, a cell is partly crystallised if its cations' strongest Bragg peak is over half a perfect crystal's. Glassy ones have 0.15 to 0.4 of it, and some lie between.", "The hybrid's gaps of these glasses can miss those of real films by about 2 eV either way. Silica's is 9.9 eV against a measured 8.9 (Afanas'ev and Stesmans, 2000), and MgO's barriers on GaN are 2.3 eV for holes and 0.1 for electrons, against a measured 1.2 and 2.8 (Supardan and colleagues, 2019)."], "quench_ps": 14.1, "partly_crystallised": false, "strongest_bragg_peak_of_the_cations": 0.283, "barriers_ev": {"electrons": -0.531, "holes": 1.162}, "r2scan_gap_at_one_k_point_ev": 1.73, "largest_force_left_ev_angstrom": 0.119, "structure_from_learned_potential": {"lattice_angstrom": [[9.228, 5.328, 0.0], [-9.228, 5.328, 0.0], [0.0, 0.0, 45.603]], "sites_fractional": [["Si", 0.9949, 0.4919, 0.6008], ["Si", 0.1606, 0.8278, 0.6013], ["Si", 0.0025, 0.0035, 0.6004], ["Si", 0.164, 0.3368, 0.6032], ["Si", 0.3379, 0.6744, 0.6049], ["Si", 0.3358, 0.1639, 0.6006], ["Si", 0.493, 0.5001, 0.6016], ["Si", 0.6734, 0.8309, 0.5986], ["Si", 0.4972, 0.0002, 0.5995], ["Si", 0.6644, 0.3388, 0.5989], ["Si", 0.8341, 0.6649, 0.6023], ["Si", 0.8237, 0.1587, 0.6031], ["C", 0.1654, 0.6636, 0.5886], ["C", 0.3285, 0.995, 0.5869], ["C", 0.1701, 0.1704, 0.5883], ["C", 0.3301, 0.5036, 0.5885], ["C", 0.5042, 0.8357, 0.5877], ["C", 0.4959, 0.3342, 0.5869], ["C", 0.6651, 0.6605, 0.5869], ["C", 0.8355, 0.0012, 0.5866], ["C", 0.6632, 0.1686, 0.5872], ["C", 0.8338, 0.5007, 0.5866], ["C", 0.9982, 0.8336, 0.5875], ["C", 0.9941, 0.3259, 0.5878], ["Si", 0.1668, 0.6658, 0.5465], ["Si", 0.332, 0.9989, 0.5455], ["Si", 0.1674, 0.1679, 0.5462], ["Si", 0.3324, 0.501, 0.5466], ["Si", 0.5002, 0.8331, 0.546], ["Si", 0.4988, 0.3337, 0.5455], ["Si", 0.6662, 0.6649, 0.5457], ["Si", 0.8341, 0.0009, 0.5455], ["Si", 0.6667, 0.1671, 0.5457], ["Si", 0.8337, 0.5005, 0.5455], ["Si", 0.9995, 0.8332, 0.5459], ["Si", 0.9989, 0.3316, 0.5463], ["C", 0.1667, 0.5, 0.532], ["C", 0.3333, 0.8333, 0.532], ["C", 0.1667, 1.0, 0.532], ["C", 0.3333, 0.3333, 0.532], ["C", 0.5, 0.6667, 0.532], ["C", 0.5, 0.1667, 0.532], ["C", 0.6667, 0.5, 0.532], ["C", 0.8333, 0.8333, 0.532], ["C", 0.6667, 1.0, 0.532], ["C", 0.8333, 0.3333, 0.532], ["C", 0.0, 0.6667, 0.532], ["C", 0.0, 0.1667, 0.532], ["Si", 0.1667, 0.5, 0.4905], ["Si", 0.3333, 0.8333, 0.4905], ["Si", 0.1667, 1.0, 0.4905], ["Si", 0.3333, 0.3333, 0.4905], ["Si", 0.5, 0.6667, 0.4905], ["Si", 0.5, 0.1667, 0.4905], ["Si", 0.6667, 0.5, 0.4905], ["Si", 0.8333, 0.8333, 0.4905], ["Si", 0.6667, 1.0, 0.4905], ["Si", 0.8333, 0.3333, 0.4905], ["Si", 0.0, 0.6667, 0.4905], ["Si", 0.0, 0.1667, 0.4905], ["C", 0.1667, 0.6667, 0.4767], ["C", 0.3333, 0.0, 0.4767], ["C", 0.1667, 0.1667, 0.4767], ["C", 0.3333, 0.5, 0.4767], ["C", 0.5, 0.8333, 0.4767], ["C", 0.5, 0.3333, 0.4767], ["C", 0.6667, 0.6667, 0.4767], ["C", 0.8333, 0.0, 0.4767], ["C", 0.6667, 0.1667, 0.4767], ["C", 0.8333, 0.5, 0.4767], ["C", 0.0, 0.8333, 0.4767], ["C", 0.0, 0.3333, 0.4767], ["Si", 0.1667, 0.6667, 0.4353], ["Si", 0.3333, 0.0, 0.4353], ["Si", 0.1667, 0.1667, 0.4353], ["Si", 0.3333, 0.5, 0.4353], ["Si", 0.5, 0.8333, 0.4353], ["Si", 0.5, 0.3333, 0.4353], ["Si", 0.6667, 0.6667, 0.4353], ["Si", 0.8333, 0.0, 0.4353], ["Si", 0.6667, 0.1667, 0.4353], ["Si", 0.8333, 0.5, 0.4353], ["Si", 0.0, 0.8333, 0.4353], ["Si", 0.0, 0.3333, 0.4353], ["C", 1.0, 0.5, 0.4216], ["C", 0.1667, 0.8333, 0.4216], ["C", 0.0, 0.0, 0.4216], ["C", 0.1667, 0.3333, 0.4216], ["C", 0.3333, 0.6667, 0.4216], ["C", 0.3333, 0.1667, 0.4216], ["C", 0.5, 0.5, 0.4216], ["C", 0.6667, 0.8333, 0.4216], ["C", 0.5, 1.0, 0.4216], ["C", 0.6667, 0.3333, 0.4216], ["C", 0.8333, 0.6667, 0.4216], ["C", 0.8333, 0.1667, 0.4216], ["Si", 1.0, 0.5, 0.3801], ["Si", 0.1667, 0.8333, 0.3801], ["Si", 0.0, 0.0, 0.3801], ["Si", 0.1667, 0.3333, 0.3801], ["Si", 0.3333, 0.6667, 0.3801], ["Si", 0.3333, 0.1667, 0.3801], ["Si", 0.5, 0.5, 0.3801], ["Si", 0.6667, 0.8333, 0.3801], ["Si", 0.5, 1.0, 0.3801], ["Si", 0.6667, 0.3333, 0.3801], ["Si", 0.8333, 0.6667, 0.3801], ["Si", 0.8333, 0.1667, 0.3801], ["C", 0.1667, 0.6667, 0.3663], ["C", 0.3333, 0.0, 0.3663], ["C", 0.1667, 0.1667, 0.3663], ["C", 0.3333, 0.5, 0.3663], ["C", 0.5, 0.8333, 0.3663], ["C", 0.5, 0.3333, 0.3663], ["C", 0.6667, 0.6667, 0.3663], ["C", 0.8333, 0.0, 0.3663], ["C", 0.6667, 0.1667, 0.3663], ["C", 0.8333, 0.5, 0.3663], ["C", 0.0, 0.8333, 0.3663], ["C", 0.0, 0.3333, 0.3663], ["H", 0.1667, 0.6667, 0.3428], ["H", 0.3333, 0.0, 0.3428], ["H", 0.1667, 0.1667, 0.3428], ["H", 0.3333, 0.5, 0.3428], ["H", 0.5, 0.8333, 0.3428], ["H", 0.5, 0.3333, 0.3428], ["H", 0.6667, 0.6667, 0.3428], ["H", 0.8333, 0.0, 0.3428], ["H", 0.6667, 0.1667, 0.3428], ["H", 0.8333, 0.5, 0.3428], ["H", 0.0, 0.8333, 0.3428], ["H", 0.0, 0.3333, 0.3428], ["Si", 0.996, 0.4969, 0.9987], ["Si", 0.1657, 0.8321, 0.9989], ["Si", 0.0022, 0.0035, 0.9958], ["Si", 0.1728, 0.3407, 0.997], ["Si", 0.3416, 0.6703, 0.0008], ["Si", 0.3315, 0.1678, 0.9996], ["Si", 0.5058, 0.5118, 0.0009], ["Si", 0.6726, 0.8377, 0.0022], ["Si", 0.4989, 0.002, 0.9995], ["Si", 0.6652, 0.3342, 0.0078], ["Si", 0.8319, 0.6664, 0.9998], ["Si", 0.8354, 0.1686, 0.9984], ["C", 0.1666, 0.665, 0.0123], ["C", 0.3324, 0.0007, 0.0132], ["C", 0.1672, 0.1697, 0.0126], ["C", 0.3361, 0.5033, 0.0145], ["C", 0.5037, 0.8392, 0.0144], ["C", 0.4991, 0.3366, 0.0136], ["C", 0.6716, 0.6709, 0.0155], ["C", 0.8382, 0.0054, 0.0137], ["C", 0.6669, 0.1673, 0.0133], ["C", 0.8336, 0.5008, 0.0141], ["C", 0.0004, 0.8343, 0.0123], ["C", 0.0012, 0.3352, 0.0126], ["Si", 0.1665, 0.6659, 0.0545], ["Si", 0.3322, 0.9994, 0.0549], ["Si", 0.1658, 0.1667, 0.0542], ["Si", 0.3332, 0.5002, 0.0552], ["Si", 0.5003, 0.8342, 0.0555], ["Si", 0.4989, 0.3338, 0.0559], ["Si", 0.6678, 0.6679, 0.0559], ["Si", 0.8356, 0.0016, 0.0548], ["Si", 0.6669, 0.1658, 0.0558], ["Si", 0.8342, 0.5008, 0.0561], ["Si", 0.0002, 0.8345, 0.0543], ["Si", 0.0011, 0.3336, 0.0543], ["C", 0.1667, 0.5, 0.0689], ["C", 0.3333, 0.8333, 0.0689], ["C", 0.1667, 1.0, 0.0689], ["C", 0.3333, 0.3333, 0.0689], ["C", 0.5, 0.6667, 0.0689], ["C", 0.5, 0.1667, 0.0689], ["C", 0.6667, 0.5, 0.0689], ["C", 0.8333, 0.8333, 0.0689], ["C", 0.6667, 1.0, 0.0689], ["C", 0.8333, 0.3333, 0.0689], ["C", 0.0, 0.6667, 0.0689], ["C", 0.0, 0.1667, 0.0689], ["Si", 0.1667, 0.5, 0.1104], ["Si", 0.3333, 0.8333, 0.1104], ["Si", 0.1667, 1.0, 0.1104], ["Si", 0.3333, 0.3333, 0.1104], ["Si", 0.5, 0.6667, 0.1104], ["Si", 0.5, 0.1667, 0.1104], ["Si", 0.6667, 0.5, 0.1104], ["Si", 0.8333, 0.8333, 0.1104], ["Si", 0.6667, 1.0, 0.1104], ["Si", 0.8333, 0.3333, 0.1104], ["Si", 0.0, 0.6667, 0.1104], ["Si", 0.0, 0.1667, 0.1104], ["C", 0.1667, 0.6667, 0.1243], ["C", 0.3333, 0.0, 0.1243], ["C", 0.1667, 0.1667, 0.1243], ["C", 0.3333, 0.5, 0.1243], ["C", 0.5, 0.8333, 0.1243], ["C", 0.5, 0.3333, 0.1243], ["C", 0.6667, 0.6667, 0.1243], ["C", 0.8333, 0.0, 0.1243], ["C", 0.6667, 0.1667, 0.1243], ["C", 0.8333, 0.5, 0.1243], ["C", 0.0, 0.8333, 0.1243], ["C", 0.0, 0.3333, 0.1243], ["Si", 0.1667, 0.6667, 0.1657], ["Si", 0.3333, 0.0, 0.1657], ["Si", 0.1667, 0.1667, 0.1657], ["Si", 0.3333, 0.5, 0.1657], ["Si", 0.5, 0.8333, 0.1657], ["Si", 0.5, 0.3333, 0.1657], ["Si", 0.6667, 0.6667, 0.1657], ["Si", 0.8333, 0.0, 0.1657], ["Si", 0.6667, 0.1667, 0.1657], ["Si", 0.8333, 0.5, 0.1657], ["Si", 0.0, 0.8333, 0.1657], ["Si", 0.0, 0.3333, 0.1657], ["C", 1.0, 0.5, 0.1793], ["C", 0.1667, 0.8333, 0.1793], ["C", 0.0, 0.0, 0.1793], ["C", 0.1667, 0.3333, 0.1793], ["C", 0.3333, 0.6667, 0.1793], ["C", 0.3333, 0.1667, 0.1793], ["C", 0.5, 0.5, 0.1793], ["C", 0.6667, 0.8333, 0.1793], ["C", 0.5, 1.0, 0.1793], ["C", 0.6667, 0.3333, 0.1793], ["C", 0.8333, 0.6667, 0.1793], ["C", 0.8333, 0.1667, 0.1793], ["Si", 1.0, 0.5, 0.2209], ["Si", 0.1667, 0.8333, 0.2209], ["Si", 0.0, 0.0, 0.2209], ["Si", 0.1667, 0.3333, 0.2209], ["Si", 0.3333, 0.6667, 0.2209], ["Si", 0.3333, 0.1667, 0.2209], ["Si", 0.5, 0.5, 0.2209], ["Si", 0.6667, 0.8333, 0.2209], ["Si", 0.5, 1.0, 0.2209], ["Si", 0.6667, 0.3333, 0.2209], ["Si", 0.8333, 0.6667, 0.2209], ["Si", 0.8333, 0.1667, 0.2209], ["C", 0.1667, 0.6667, 0.2347], ["C", 0.3333, 0.0, 0.2347], ["C", 0.1667, 0.1667, 0.2347], ["C", 0.3333, 0.5, 0.2347], ["C", 0.5, 0.8333, 0.2347], ["C", 0.5, 0.3333, 0.2347], ["C", 0.6667, 0.6667, 0.2347], ["C", 0.8333, 0.0, 0.2347], ["C", 0.6667, 0.1667, 0.2347], ["C", 0.8333, 0.5, 0.2347], ["C", 0.0, 0.8333, 0.2347], ["C", 0.0, 0.3333, 0.2347], ["H", 0.1667, 0.6667, 0.2581], ["H", 0.3333, 0.0, 0.2581], ["H", 0.1667, 0.1667, 0.2581], ["H", 0.3333, 0.5, 0.2581], ["H", 0.5, 0.8333, 0.2581], ["H", 0.5, 0.3333, 0.2581], ["H", 0.6667, 0.6667, 0.2581], ["H", 0.8333, 0.0, 0.2581], ["H", 0.6667, 0.1667, 0.2581], ["H", 0.8333, 0.5, 0.2581], ["H", 0.0, 0.8333, 0.2581], ["H", 0.0, 0.3333, 0.2581], ["Lu", 0.4197, 0.8782, 0.7316], ["O", 0.3629, 0.6845, 0.9651], ["O", 0.2063, 0.7749, 0.7006], ["Lu", 0.3053, 0.5179, 0.6696], ["O", 0.0202, 0.0019, 0.75], ["O", 0.6966, 0.8254, 0.634], ["O", 0.2134, 0.1324, 0.8256], ["O", 0.173, 0.8263, 0.9626], ["O", 0.6821, 0.8179, 0.6916], ["O", 0.4304, 0.0596, 0.7994], ["Lu", 0.4674, 0.5297, 0.7432], ["Lu", 0.5691, 0.8745, 0.6595], ["O", 0.9779, 0.4719, 0.6365], ["N", 0.209, 0.048, 0.6974], ["Lu", 0.5248, 0.2938, 0.888], ["O", 0.5468, 0.2923, 0.8395], ["Lu", 0.3468, 0.0541, 0.8426], ["Lu", 0.1971, 0.1766, 0.6612], ["O", 0.3456, 0.1512, 0.6371], ["O", 0.9906, 0.6299, 0.7511], ["O", 0.9124, 0.1267, 0.7051], ["O", 0.3668, 0.648, 0.7289], ["Lu", 0.6902, 0.8266, 0.861], ["O", 0.8283, 0.1711, 0.963], ["Lu", 0.776, 0.5378, 0.7348], ["Lu", 0.9843, 0.3936, 0.8689], ["N", 0.3463, 0.8256, 0.9126], ["O", 0.4921, 0.5844, 0.7886], ["O", 0.0137, 0.2489, 0.8287], ["Lu", 0.3274, 0.0022, 0.9349], ["N", 0.5158, 0.0507, 0.6976], ["O", 0.9556, 0.5049, 0.8284], ["Lu", 0.1136, 0.2113, 0.7304], ["O", 0.2352, 0.5024, 0.8522], ["O", 0.3987, 0.395, 0.8916], ["Lu", 0.9671, 0.2969, 0.6673], ["O", 0.0042, 0.3278, 0.7504], ["N", 0.3042, 0.0849, 0.8902], ["Lu", 0.7278, 0.7074, 0.7963], ["O", 0.1755, 0.5791, 0.7867], ["Lu", 0.0017, 0.1905, 0.9377], ["O", 0.5736, 0.4606, 0.7075], ["Lu", 0.3112, 0.9532, 0.6689], ["O", 0.6756, 0.8328, 0.9669], ["Lu", 0.0708, 0.8775, 0.8798], ["Lu", 0.3498, 0.6127, 0.8139], ["Lu", 0.2788, 0.7205, 0.8712], ["O", 0.0459, 0.257, 0.8924], ["O", 0.8965, 0.7028, 0.6981], ["Lu", 0.3845, 0.3689, 0.9391], ["O", 0.7393, 0.5127, 0.7928], ["O", 0.9135, 0.7168, 0.9075], ["Lu", 0.8629, 0.8449, 0.6643], ["O", 0.9765, 0.4996, 0.9627], ["O", 0.8202, 0.6469, 0.9644], ["Lu", 0.6094, 0.9972, 0.7985], ["O", 0.012, 0.0128, 0.6371], ["O", 0.1501, 0.8179, 0.6377], ["N", 0.7918, 0.1358, 0.6404], ["O", 0.1113, 0.4948, 0.6906], ["Lu", 0.4312, 0.2292, 0.7175], ["Lu", 0.968, 0.3591, 0.7967], ["Lu", 0.7562, 0.1963, 0.7304], ["O", 0.2508, 0.892, 0.7575], ["Lu", 0.8297, 0.5057, 0.927], ["O", 0.7066, 0.6892, 0.7483], ["O", 0.7, 0.6518, 0.8435], ["O", 0.6518, 0.3527, 0.635], ["Lu", 0.1345, 0.558, 0.7358], ["O", 0.6413, 0.3032, 0.7442], ["Lu", 0.1804, 0.6443, 0.94], ["O", 0.9813, 0.8494, 0.7994], ["Lu", 0.2251, 0.0555, 0.7799], ["O", 0.5174, 0.5295, 0.9661], ["Lu", 0.9758, 0.0305, 0.8219], ["N", 0.1604, 0.3413, 0.641], ["O", 0.4888, 0.0046, 0.6359], ["Lu", 0.5696, 0.2884, 0.7887], ["N", 0.3612, 0.7023, 0.6423], ["Lu", 0.8238, 0.8132, 0.9371], ["O", 0.2832, 0.3385, 0.6989], ["O", 0.7806, 0.395, 0.8821], ["Lu", 0.2164, 0.2946, 0.8639], ["Lu", 0.0709, 0.7076, 0.802], ["O", 0.5004, 0.0079, 0.9635], ["O", 0.602, 0.3668, 0.9298], ["Lu", 0.7531, 0.4868, 0.8412], ["Lu", 0.5337, 0.8551, 0.9374], ["O", 0.4764, 0.8057, 0.8392], ["O", 0.7388, 0.2234, 0.7952], ["N", 0.1853, 0.3539, 0.9599], ["N", 0.3484, 0.2651, 0.7581], ["Lu", 0.6504, 0.5077, 0.6629], ["O", 0.3423, 0.174, 0.9638], ["N", 0.9949, 0.0023, 0.9583], ["O", 0.0841, 0.5639, 0.8985], ["N", 0.8406, 0.6628, 0.64], ["Lu", 0.0251, 0.6344, 0.6674], ["Lu", 0.7806, 0.9071, 0.732], ["O", 0.7483, 0.9179, 0.8144], ["O", 0.4835, 0.4989, 0.6385], ["O", 0.9319, 0.9486, 0.8636], ["O", 0.8055, 0.3466, 0.6919], ["Lu", 0.0851, 0.8535, 0.7255], ["Lu", 0.6493, 0.1932, 0.6609], ["N", 0.6379, 0.972, 0.7524], ["O", 0.68, 0.8449, 0.9068], ["N", 0.1802, 0.8211, 0.845]]}, "structure_after_r2scan": {"lattice_angstrom": [[9.228, 5.328, 0.0], [-9.228, 5.328, 0.0], [0.0, 0.0, 45.603]], "sites_fractional": [["Si", 0.9952, 0.4909, 0.6008], ["Si", 0.1615, 0.8278, 0.6008], ["Si", 0.0037, 0.0033, 0.6002], ["Si", 0.1651, 0.3361, 0.6033], ["Si", 0.3388, 0.674, 0.6048], ["Si", 0.3365, 0.1636, 0.6004], ["Si", 0.4936, 0.4996, 0.6012], ["Si", 0.6746, 0.8315, 0.5984], ["Si", 0.4984, 0.0008, 0.5994], ["Si", 0.6652, 0.3387, 0.599], ["Si", 0.8353, 0.6654, 0.602], ["Si", 0.8246, 0.159, 0.6031], ["C", 0.1658, 0.663, 0.5886], ["C", 0.3296, 0.995, 0.5868], ["C", 0.1709, 0.1701, 0.5882], ["C", 0.3307, 0.5032, 0.5884], ["C", 0.5051, 0.8359, 0.5877], ["C", 0.4968, 0.334, 0.5869], ["C", 0.6654, 0.6608, 0.5869], ["C", 0.8366, 0.0015, 0.5866], ["C", 0.6643, 0.169, 0.5872], ["C", 0.8345, 0.5004, 0.5866], ["C", 0.9993, 0.8339, 0.5872], ["C", 0.9955, 0.326, 0.5879], ["Si", 0.1668, 0.6655, 0.5466], ["Si", 0.3322, 0.9988, 0.5455], ["Si", 0.1676, 0.1679, 0.5462], ["Si", 0.3324, 0.5009, 0.5466], ["Si", 0.5004, 0.8332, 0.546], ["Si", 0.4989, 0.3336, 0.5455], ["Si", 0.6664, 0.6649, 0.5457], ["Si", 0.8345, 0.0011, 0.5456], ["Si", 0.6669, 0.1673, 0.5457], ["Si", 0.8338, 0.5004, 0.5456], ["Si", 0.9996, 0.8331, 0.5458], ["Si", 0.9991, 0.3314, 0.5463], ["C", 0.1667, 0.5, 0.532], ["C", 0.3333, 0.8333, 0.532], ["C", 0.1667, 1.0, 0.532], ["C", 0.3333, 0.3333, 0.532], ["C", 0.5, 0.6667, 0.532], ["C", 0.5, 0.1667, 0.532], ["C", 0.6667, 0.5, 0.532], ["C", 0.8333, 0.8333, 0.532], ["C", 0.6667, 1.0, 0.532], ["C", 0.8333, 0.3333, 0.532], ["C", 0.0, 0.6667, 0.532], ["C", 0.0, 0.1667, 0.532], ["Si", 0.1667, 0.5, 0.4905], ["Si", 0.3333, 0.8333, 0.4905], ["Si", 0.1667, 1.0, 0.4905], ["Si", 0.3333, 0.3333, 0.4905], ["Si", 0.5, 0.6667, 0.4905], ["Si", 0.5, 0.1667, 0.4905], ["Si", 0.6667, 0.5, 0.4905], ["Si", 0.8333, 0.8333, 0.4905], ["Si", 0.6667, 1.0, 0.4905], ["Si", 0.8333, 0.3333, 0.4905], ["Si", 0.0, 0.6667, 0.4905], ["Si", 0.0, 0.1667, 0.4905], ["C", 0.1667, 0.6667, 0.4767], ["C", 0.3333, 0.0, 0.4767], ["C", 0.1667, 0.1667, 0.4767], ["C", 0.3333, 0.5, 0.4767], ["C", 0.5, 0.8333, 0.4767], ["C", 0.5, 0.3333, 0.4767], ["C", 0.6667, 0.6667, 0.4767], ["C", 0.8333, 0.0, 0.4767], ["C", 0.6667, 0.1667, 0.4767], ["C", 0.8333, 0.5, 0.4767], ["C", 0.0, 0.8333, 0.4767], ["C", 0.0, 0.3333, 0.4767], ["Si", 0.1667, 0.6667, 0.4353], ["Si", 0.3333, 0.0, 0.4353], ["Si", 0.1667, 0.1667, 0.4353], ["Si", 0.3333, 0.5, 0.4353], ["Si", 0.5, 0.8333, 0.4353], ["Si", 0.5, 0.3333, 0.4353], ["Si", 0.6667, 0.6667, 0.4353], ["Si", 0.8333, 0.0, 0.4353], ["Si", 0.6667, 0.1667, 0.4353], ["Si", 0.8333, 0.5, 0.4353], ["Si", 0.0, 0.8333, 0.4353], ["Si", 0.0, 0.3333, 0.4353], ["C", 1.0, 0.5, 0.4216], ["C", 0.1667, 0.8333, 0.4216], ["C", 0.0, 0.0, 0.4216], ["C", 0.1667, 0.3333, 0.4216], ["C", 0.3333, 0.6667, 0.4216], ["C", 0.3333, 0.1667, 0.4216], ["C", 0.5, 0.5, 0.4216], ["C", 0.6667, 0.8333, 0.4216], ["C", 0.5, 1.0, 0.4216], ["C", 0.6667, 0.3333, 0.4216], ["C", 0.8333, 0.6667, 0.4216], ["C", 0.8333, 0.1667, 0.4216], ["Si", 1.0, 0.5, 0.3801], ["Si", 0.1667, 0.8333, 0.3801], ["Si", 0.0, 0.0, 0.3801], ["Si", 0.1667, 0.3333, 0.3801], ["Si", 0.3333, 0.6667, 0.3801], ["Si", 0.3333, 0.1667, 0.3801], ["Si", 0.5, 0.5, 0.3801], ["Si", 0.6667, 0.8333, 0.3801], ["Si", 0.5, 1.0, 0.3801], ["Si", 0.6667, 0.3333, 0.3801], ["Si", 0.8333, 0.6667, 0.3801], ["Si", 0.8333, 0.1667, 0.3801], ["C", 0.1667, 0.6667, 0.3663], ["C", 0.3333, 0.0, 0.3663], ["C", 0.1667, 0.1667, 0.3663], ["C", 0.3333, 0.5, 0.3663], ["C", 0.5, 0.8333, 0.3663], ["C", 0.5, 0.3333, 0.3663], ["C", 0.6667, 0.6667, 0.3663], ["C", 0.8333, 0.0, 0.3663], ["C", 0.6667, 0.1667, 0.3663], ["C", 0.8333, 0.5, 0.3663], ["C", 0.0, 0.8333, 0.3663], ["C", 0.0, 0.3333, 0.3663], ["H", 0.1667, 0.6667, 0.3428], ["H", 0.3333, 0.0, 0.3428], ["H", 0.1667, 0.1667, 0.3428], ["H", 0.3333, 0.5, 0.3428], ["H", 0.5, 0.8333, 0.3428], ["H", 0.5, 0.3333, 0.3428], ["H", 0.6667, 0.6667, 0.3428], ["H", 0.8333, 0.0, 0.3428], ["H", 0.6667, 0.1667, 0.3428], ["H", 0.8333, 0.5, 0.3428], ["H", 0.0, 0.8333, 0.3428], ["H", 0.0, 0.3333, 0.3428], ["Si", 0.9939, 0.4939, 0.9991], ["Si", 0.1638, 0.8295, 0.9988], ["Si", 0.9999, 1.0, 0.9959], ["Si", 0.1705, 0.3379, 0.9972], ["Si", 0.3403, 0.6677, 0.0007], ["Si", 0.3298, 0.165, 0.9997], ["Si", 0.5041, 0.509, 0.0007], ["Si", 0.6707, 0.8351, 0.0018], ["Si", 0.498, 0.9998, 0.9993], ["Si", 0.6639, 0.3323, 0.0075], ["Si", 0.8297, 0.6633, 1.0], ["Si", 0.8332, 0.1664, 0.9987], ["C", 0.1655, 0.663, 0.0122], ["C", 0.3311, 0.9982, 0.013], ["C", 0.1656, 0.1671, 0.0125], ["C", 0.3348, 0.501, 0.0143], ["C", 0.5025, 0.8369, 0.0142], ["C", 0.4979, 0.3343, 0.0135], ["C", 0.6696, 0.6686, 0.0153], ["C", 0.8362, 0.0028, 0.0135], ["C", 0.6651, 0.1655, 0.0133], ["C", 0.832, 0.4986, 0.0143], ["C", 0.9989, 0.8317, 0.0122], ["C", 0.9997, 0.3328, 0.0128], ["Si", 0.1664, 0.6654, 0.0545], ["Si", 0.332, 0.9989, 0.0547], ["Si", 0.1654, 0.1661, 0.0541], ["Si", 0.333, 0.5, 0.0551], ["Si", 0.5002, 0.8339, 0.0553], ["Si", 0.4988, 0.3335, 0.0558], ["Si", 0.6674, 0.6675, 0.0557], ["Si", 0.8353, 0.0011, 0.0546], ["Si", 0.6665, 0.1656, 0.0558], ["Si", 0.8337, 0.5002, 0.0561], ["Si", 0.9998, 0.834, 0.0542], ["Si", 0.0008, 0.3331, 0.0544], ["C", 0.1667, 0.5, 0.0689], ["C", 0.3333, 0.8333, 0.0689], ["C", 0.1667, 1.0, 0.0689], ["C", 0.3333, 0.3333, 0.0689], ["C", 0.5, 0.6667, 0.0689], ["C", 0.5, 0.1667, 0.0689], ["C", 0.6667, 0.5, 0.0689], ["C", 0.8333, 0.8333, 0.0689], ["C", 0.6667, 1.0, 0.0689], ["C", 0.8333, 0.3333, 0.0689], ["C", 0.0, 0.6667, 0.0689], ["C", 0.0, 0.1667, 0.0689], ["Si", 0.1667, 0.5, 0.1104], ["Si", 0.3333, 0.8333, 0.1104], ["Si", 0.1667, 1.0, 0.1104], ["Si", 0.3333, 0.3333, 0.1104], ["Si", 0.5, 0.6667, 0.1104], ["Si", 0.5, 0.1667, 0.1104], ["Si", 0.6667, 0.5, 0.1104], ["Si", 0.8333, 0.8333, 0.1104], ["Si", 0.6667, 1.0, 0.1104], ["Si", 0.8333, 0.3333, 0.1104], ["Si", 0.0, 0.6667, 0.1104], ["Si", 0.0, 0.1667, 0.1104], ["C", 0.1667, 0.6667, 0.1243], ["C", 0.3333, 0.0, 0.1243], ["C", 0.1667, 0.1667, 0.1243], ["C", 0.3333, 0.5, 0.1243], ["C", 0.5, 0.8333, 0.1243], ["C", 0.5, 0.3333, 0.1243], ["C", 0.6667, 0.6667, 0.1243], ["C", 0.8333, 0.0, 0.1243], ["C", 0.6667, 0.1667, 0.1243], ["C", 0.8333, 0.5, 0.1243], ["C", 0.0, 0.8333, 0.1243], ["C", 0.0, 0.3333, 0.1243], ["Si", 0.1667, 0.6667, 0.1657], ["Si", 0.3333, 0.0, 0.1657], ["Si", 0.1667, 0.1667, 0.1657], ["Si", 0.3333, 0.5, 0.1657], ["Si", 0.5, 0.8333, 0.1657], ["Si", 0.5, 0.3333, 0.1657], ["Si", 0.6667, 0.6667, 0.1657], ["Si", 0.8333, 0.0, 0.1657], ["Si", 0.6667, 0.1667, 0.1657], ["Si", 0.8333, 0.5, 0.1657], ["Si", 0.0, 0.8333, 0.1657], ["Si", 0.0, 0.3333, 0.1657], ["C", 1.0, 0.5, 0.1793], ["C", 0.1667, 0.8333, 0.1793], ["C", 0.0, 0.0, 0.1793], ["C", 0.1667, 0.3333, 0.1793], ["C", 0.3333, 0.6667, 0.1793], ["C", 0.3333, 0.1667, 0.1793], ["C", 0.5, 0.5, 0.1793], ["C", 0.6667, 0.8333, 0.1793], ["C", 0.5, 1.0, 0.1793], ["C", 0.6667, 0.3333, 0.1793], ["C", 0.8333, 0.6667, 0.1793], ["C", 0.8333, 0.1667, 0.1793], ["Si", 1.0, 0.5, 0.2209], ["Si", 0.1667, 0.8333, 0.2209], ["Si", 0.0, 0.0, 0.2209], ["Si", 0.1667, 0.3333, 0.2209], ["Si", 0.3333, 0.6667, 0.2209], ["Si", 0.3333, 0.1667, 0.2209], ["Si", 0.5, 0.5, 0.2209], ["Si", 0.6667, 0.8333, 0.2209], ["Si", 0.5, 1.0, 0.2209], ["Si", 0.6667, 0.3333, 0.2209], ["Si", 0.8333, 0.6667, 0.2209], ["Si", 0.8333, 0.1667, 0.2209], ["C", 0.1667, 0.6667, 0.2347], ["C", 0.3333, 0.0, 0.2347], ["C", 0.1667, 0.1667, 0.2347], ["C", 0.3333, 0.5, 0.2347], ["C", 0.5, 0.8333, 0.2347], ["C", 0.5, 0.3333, 0.2347], ["C", 0.6667, 0.6667, 0.2347], ["C", 0.8333, 0.0, 0.2347], ["C", 0.6667, 0.1667, 0.2347], ["C", 0.8333, 0.5, 0.2347], ["C", 0.0, 0.8333, 0.2347], ["C", 0.0, 0.3333, 0.2347], ["H", 0.1667, 0.6667, 0.2581], ["H", 0.3333, 0.0, 0.2581], ["H", 0.1667, 0.1667, 0.2581], ["H", 0.3333, 0.5, 0.2581], ["H", 0.5, 0.8333, 0.2581], ["H", 0.5, 0.3333, 0.2581], ["H", 0.6667, 0.6667, 0.2581], ["H", 0.8333, 0.0, 0.2581], ["H", 0.6667, 0.1667, 0.2581], ["H", 0.8333, 0.5, 0.2581], ["H", 0.0, 0.8333, 0.2581], ["H", 0.0, 0.3333, 0.2581], ["Lu", 0.4178, 0.8581, 0.7298], ["O", 0.3605, 0.6801, 0.9648], ["O", 0.2126, 0.7738, 0.6986], ["Lu", 0.3067, 0.5182, 0.6698], ["O", 0.0237, 0.98, 0.7521], ["O", 0.7008, 0.8294, 0.6339], ["O", 0.211, 0.1012, 0.8251], ["O", 0.1696, 0.8211, 0.9625], ["O", 0.6717, 0.7943, 0.691], ["O", 0.437, 0.0398, 0.8], ["Lu", 0.4624, 0.5055, 0.7414], ["Lu", 0.5704, 0.8734, 0.6596], ["O", 0.978, 0.4678, 0.6366], ["N", 0.208, 0.0443, 0.6982], ["Lu", 0.5122, 0.2797, 0.8881], ["O", 0.5508, 0.2693, 0.8405], ["Lu", 0.3473, 0.028, 0.8431], ["Lu", 0.1994, 0.1751, 0.6616], ["O", 0.346, 0.151, 0.637], ["O", 0.9937, 0.6131, 0.7499], ["O", 0.9175, 0.1004, 0.7038], ["O", 0.3632, 0.6285, 0.7279], ["Lu", 0.6851, 0.8022, 0.8607], ["O", 0.8246, 0.1686, 0.9632], ["Lu", 0.7803, 0.5174, 0.7318], ["Lu", 0.9836, 0.3741, 0.8702], ["N", 0.3402, 0.8177, 0.9119], ["O", 0.483, 0.5546, 0.7875], ["O", 0.0134, 0.2166, 0.8278], ["Lu", 0.3233, 0.9958, 0.9352], ["N", 0.519, 0.0406, 0.6976], ["O", 0.9505, 0.4716, 0.8291], ["Lu", 0.1167, 0.1833, 0.7297], ["O", 0.2262, 0.4727, 0.8524], ["O", 0.3888, 0.3816, 0.8914], ["Lu", 0.9693, 0.2891, 0.668], ["O", 0.0073, 0.3042, 0.7497], ["N", 0.2948, 0.074, 0.8893], ["Lu", 0.7186, 0.6748, 0.7963], ["O", 0.1732, 0.555, 0.7872], ["Lu", 0.9967, 0.1834, 0.9388], ["O", 0.575, 0.4385, 0.7061], ["Lu", 0.3147, 0.9526, 0.6681], ["O", 0.6736, 0.8292, 0.9664], ["Lu", 0.0676, 0.8549, 0.88], ["Lu", 0.3458, 0.5831, 0.8147], ["Lu", 0.2776, 0.698, 0.8718], ["O", 0.0353, 0.2294, 0.8926], ["O", 0.8978, 0.6957, 0.6978], ["Lu", 0.3773, 0.3617, 0.9394], ["O", 0.7449, 0.4892, 0.7955], ["O", 0.9049, 0.6987, 0.9073], ["Lu", 0.8658, 0.8467, 0.664], ["O", 0.9721, 0.4933, 0.963], ["O", 0.8163, 0.6407, 0.9645], ["Lu", 0.6089, 0.9733, 0.797], ["O", 0.0162, 0.013, 0.6368], ["O", 0.1532, 0.8182, 0.6372], ["N", 0.7933, 0.1361, 0.6405], ["O", 0.1091, 0.4924, 0.6899], ["Lu", 0.4381, 0.2108, 0.7176], ["Lu", 0.9716, 0.3317, 0.797], ["Lu", 0.7558, 0.1761, 0.7319], ["O", 0.2601, 0.8791, 0.756], ["Lu", 0.8192, 0.4899, 0.9282], ["O", 0.7028, 0.6608, 0.7479], ["O", 0.6838, 0.6211, 0.8442], ["O", 0.6545, 0.3535, 0.6353], ["Lu", 0.1311, 0.5322, 0.7362], ["O", 0.6445, 0.2874, 0.7443], ["Lu", 0.1757, 0.6355, 0.9406], ["O", 0.9634, 0.8075, 0.8001], ["Lu", 0.2351, 0.0394, 0.7798], ["O", 0.5141, 0.5232, 0.9657], ["Lu", 0.9714, 0.9973, 0.8202], ["N", 0.1631, 0.3397, 0.6412], ["O", 0.4927, 0.0063, 0.6358], ["Lu", 0.5755, 0.2696, 0.789], ["N", 0.3645, 0.7022, 0.6423], ["Lu", 0.8209, 0.8052, 0.9372], ["O", 0.2848, 0.3403, 0.7009], ["O", 0.782, 0.3765, 0.8841], ["Lu", 0.2028, 0.2557, 0.8648], ["Lu", 0.0599, 0.6751, 0.8032], ["O", 0.4979, 0.0026, 0.9631], ["O", 0.5923, 0.353, 0.9297], ["Lu", 0.753, 0.4673, 0.8436], ["Lu", 0.5291, 0.8473, 0.937], ["O", 0.4719, 0.7789, 0.8396], ["O", 0.7437, 0.1966, 0.7906], ["N", 0.181, 0.3501, 0.9599], ["N", 0.3567, 0.245, 0.7583], ["Lu", 0.6516, 0.5112, 0.6622], ["O", 0.3389, 0.1694, 0.9638], ["N", 0.9915, 0.9958, 0.9583], ["O", 0.0879, 0.5462, 0.8988], ["N", 0.8442, 0.6649, 0.6397], ["Lu", 0.0299, 0.6346, 0.6663], ["Lu", 0.7769, 0.8796, 0.7313], ["O", 0.7418, 0.8883, 0.8135], ["O", 0.4837, 0.4976, 0.638], ["O", 0.9291, 0.9243, 0.8627], ["O", 0.8092, 0.3343, 0.6945], ["Lu", 0.0883, 0.8392, 0.7255], ["Lu", 0.6539, 0.1955, 0.6615], ["N", 0.6359, 0.9465, 0.7511], ["O", 0.6712, 0.8267, 0.9062], ["N", 0.1751, 0.7951, 0.8453]]}, "definitions": "The barrier for holes is the channel's valence edge less the insulator's, and that for electrons is the insulator's conduction edge less the channel's. By our own rule, the glass's valence edge passes over one filled level for every 20 anions, which in oxides usually puts it 0.2 to 0.7 eV under the highest, and with nitrogen can put it further. Its conduction edge passes over up to as many empty levels that are spread over fewer than ten atoms.", "run_times": ["r²SCAN and HSE06 on the channel's crystal (8 atoms): 8 s on 16 vCPUs (Intel Xeon).", "melt, quench and vibrations of the glass with PET-MAD, 6 runs (104 atoms): 1,142 to 2,724 s each on 4 vCPUs (AMD EPYC, Intel Xeon).", "r²SCAN relaxation of the glass in the DFT code, 6 runs (104 atoms): 261 to 567 s each on 16 vCPUs (AMD EPYC, Intel Xeon).", "levels of the glass in the DFT code, once with HSE06 and twice with dielectric-dependent PBE0, 6 runs (104 atoms): 663 to 1,160 s each on 16 vCPUs (AMD EPYC, Intel Xeon).", "melt and quench of the insulator on the channel with PET-MAD, 10 runs (276 atoms): 730 to 1,706 s each on 16 vCPUs (AMD EPYC, Intel Xeon).", "r²SCAN relaxation of the stack in the DFT code, 10 runs (372 atoms): 313 to 603 s each on 16 vCPUs (AMD EPYC, Intel Xeon)."]}